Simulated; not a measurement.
{"formula": "CeRu2B2", "space_group": "Fddd", "property": "Mössbauer parameters", "of": {"nucleus": "99Ru"}, "method": {"name": "r²SCAN", "program": "dft", "known_error": "In our tests its isomer shifts missed 11 measured ones by 0.06 mm/s on average, of a range of 1.9."}, "notes": ["The parameters are for atoms at rest. Velocities are for the γ ray of 89.4 keV. The coupling is eQVzz, for the excited level's tabulated quadrupole moment Q of +231 mb (Stone, IAEA, INDC(NDS)-0833, 2021).", "The hyperfine field rests on the calculated magnetic order, leaves out its orbital and dipolar parts, which can be as large, and isn't given as a value. In our tests on two oxides, with parallel spins, it was 0.9 and 2.9 times the measured one.", "The isomer shift is against Ru metal, from the density at the nucleus by a straight line that is fitted to the measured shifts of 11 sites. Four of those are complex ions, which we calculated in salts of our own choice. We haven't compared this nucleus's calculated couplings with measured ones.", "Spin–orbit coupling is left out, which can move the gradients at and beside Ce. In our tests it moved some heavy elements' by next to nothing, and Bi's in Bi₂Se₃ by over half.", "The gradients are those of the magnetic state, whose order, uneven filling of the orbitals or slight distortion can give a site a gradient or an asymmetry that the structure's symmetry forbids.", "The remaining notes are on the crystal's structure and ground state.", "r²SCAN leaves the 4f electron of trivalent Ce at the Fermi level, which can make an insulator a metal. A partly filled 4f shell has several states in r²SCAN, and a calculation can end in one that is up to 0.1 eV per atom above the lowest.", "r²SCAN can give a metal moments that are too large, or that the real one lacks, and can choose the wrong order."], "values": {"sites": {"Ru": {"isomer_shift_mm_per_s": 0.04, "quadrupole_coupling_mm_per_s": 1.02, "Vzz_1e21_V_per_m2": 13.2, "asymmetry": 0.45, "Vzz_axis": "at 67° to its shortest bond (to B)", "contact_hyperfine_field_T": null}}}, "structure": {"origin_choice": 2, "cell": {"a": 6.52, "b": 8.995, "c": 10.015}, "sites": [["Ce", "8a", 0.125, 0.125, 0.125], ["Ru", "16g", 0.125, 0.125, 0.4876], ["B", "16f", 0.125, 0.4432, 0.125]], "relaxed_in": "r²SCAN", "starting_structure": "a measured one from the Crystallography Open Database"}, "ground_state": {"method": "r²SCAN", "program": "dft", "energy_above_hull_meV_per_atom": 0, "magnetic_order": "antiferromagnetic"}, "notes_on_the_results": {"notes": ["At Ru the calculation gives a contact hyperfine field of size 1.0 T.", "By Löwdin's projections, Ru's d orbitals hold 7.23 electrons, and dxy + dx²−y² − (dxz + dyz)/2 − dz² is −0.21, with z along the axis of Vzz. These counts move charge from anions to cations, so they compare only between sites with like neighbours, and to about 0.03 electron. A positive imbalance makes Vzz more positive, but uneven p orbitals, which aren't counted, often outweigh it.", "The remaining notes are on the crystal's structure and ground state.", "The crystal's relaxation began in space group F222 with 10 atoms in the primitive cell, and ended within 0.03 Å of the higher symmetry of space group Fddd."]}, "run_times": {"this_property": ["r²SCAN relaxation, with its SCF unconverged (40 atoms, 180 k-points, spin-polarised): 75 min on 16 vCPUs (AMD EPYC).", "r²SCAN relaxation, with its SCF unconverged (40 atoms, 180 k-points, spin-polarised): 7.3 min on one H100 GPU.", "r²SCAN relaxation, out of memory (40 atoms, 180 k-points, spin-polarised): 15 s on 32 vCPUs (AMD EPYC).", "r²SCAN single point with electric field gradients, with its SCF unconverged, 2 runs (20 atoms, spin-polarised): 14 min (288 k-points) and 29 min (660 k-points) on 16 vCPUs (AMD EPYC).", "r²SCAN single point with electric field gradients, 2 runs (20 atoms, spin-polarised): 10 min (288 k-points) and 15 min (660 k-points) on 32 vCPUs (AMD EPYC).", "r²SCAN single point, with its SCF unconverged (20 atoms, 360 k-points, spin-polarised): 19 min on 16 vCPUs (AMD EPYC).", "r²SCAN single point (20 atoms, 360 k-points, spin-polarised): 22 min on 32 vCPUs (AMD EPYC).", "Together these used 62 vCPU-hours and 7.3 min of an H100."]}}